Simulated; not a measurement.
{"formula": "Li4V2OF7", "space_group": "Cm", "property": "orbital make-up of the electronic states", "method": {"name": "r²SCAN+U (U = 1 eV on V), with Löwdin's projections of the states", "program": "our DFT code", "known_error": "In our tests on eleven compounds of Cr to Ni, VASP's U, which acts on other orbitals than our DFT code's, gave the d states 1 to 9 points more of the valence edge, in one made the lowest empty state another band's, and moved the d states' centre up by up to 0.4 eV and the anion's p down by up to 0.6 in the five where those were compared, while another choice of orbitals often changes a share by 10 to 60% of itself."}, "notes": ["Our DFT code projects the states on free atoms' orbitals, made orthogonal by Löwdin's method, and our own script averages over energy, so counts and shares are approximate.", "A shell's centre is the mean energy of the middle 80% of its filled states, over all its element's atoms, and its marks are the means around their 10% and 90% points. Its count includes its share of the bonds, so a formally empty shell has one too.", "What a shell has below the lowest energy that is counted, as in the 2s bands of N, O and F, is left out, so its count can be short.", "Energies are from the valence-band top, and states are counted down to −12 eV. A shell may have gaps between its marks, so its centre is a mean and needn't be a level. Weight in a distant band can pull a mark far out, and the centre too.", "The U lowers the filled states of the shell that it acts on and raises the empty ones, so these figures depend on its size.", "The shares of the highest filled and the lowest empty state are means over any states that are degenerate with them. Those within 0.3 eV can differ, since a flatter band nearby can outweigh that state.", "The rest of the states lies in shells that aren't named, such as most elements' outer s, or in no orbital, as between the atoms. Most metals' empty p shells aren't projected on, so their neighbours' counts and shares take in part of that weight.", "The remaining notes are on the crystal's structure and ground state.", "In our tests on five chlorides and bromides, the gap in r²SCAN with a U was up to 1.5 eV too narrow. We have tested no fluoride, whose gap may be several eV too narrow.", "r²SCAN+U can choose the wrong magnetic order, or give one to a crystal that really has none."], "caution": "The crystal's structure or ground state is in some doubt; see the notes after the results.", "values": {"filled_shells": {"V 3d": {"electrons_per_atom": 3.3, "centre_eV": -2.04, "lower_mark_eV": -7.2, "upper_mark_eV": -0.1}, "O 2p": {"electrons_per_atom": 5.1, "centre_eV": -4.22, "lower_mark_eV": -5.4, "upper_mark_eV": -3.6}, "F 2p": {"electrons_per_atom": 5.7, "centre_eV": -6.61, "lower_mark_eV": -7.7, "upper_mark_eV": -5.6}}, "shares_within_0.3_eV_of_the_valence_band_top_percent": {"V 3d": 93, "F 2p": 6}, "shares_within_0.3_eV_of_the_conduction_band_bottom_percent": {"V 3d": 76, "O 2p": 17, "F 2p": 4, "the rest": 2}, "shares_of_the_highest_filled_state_percent": {"V 3d": 93, "F 2p": 7, "the rest": 1}, "shares_of_the_lowest_empty_state_percent": {"V 3d": 76, "O 2p": 18, "F 2p": 3, "the rest": 3}}, "structure": {"cell": {"a": 10.122, "b": 6.043, "c": 5.844, "beta": 124.73}, "sites": [["Li", "2a", 0, 0, 0], ["Li", "2a", 0.0082, 0, 0.5105], ["Li", "2a", 0.3716, 0, 0.1041], ["Li", "2a", 0.612, 0, 0.871], ["V", "4b", 0.2477, 0.2438, 0.509], ["O", "2a", 0.2474, 0, 0.7097], ["F", "2a", 0.243, 0, 0.2519], ["F", "2a", 0.7523, 0, 0.2709], ["F", "2a", 0.7524, 0, 0.7502], ["F", "4b", 0.0062, 0.2387, 0.2483], ["F", "4b", 0.4896, 0.2703, 0.7361]], "relaxed_in": "r²SCAN+U (U = 1 eV on V)", "starting_structure": "a calculated one from the Materials Project"}, "ground_state": {"method": "r²SCAN+U", "program": "our DFT code", "energy_above_hull_meV_per_atom": 60, "magnetic_order": "antiferromagnetic"}, "notes_on_the_results": {"notes": ["The remaining notes are on the crystal's structure and ground state.", "The crystal's relaxation began in space group P1 with 14 atoms in the primitive cell, and ended within 0.03 Å of the higher symmetry of space group Cm.", "The electrons with a U may settle in several states, and this is the lowest that a search found in this cell."]}, "run_times": {"this_property": ["Our DFT code, r²SCAN+U single point with density of states (28 atoms, 108 k-points, 792-point k-mesh for the density of states, spin-polarised): 3.3 min on 16 vCPUs (AMD EPYC)."]}}